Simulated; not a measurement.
{"formula": "YZnSi", "space_group": "I4_1md", "property": "Bader charges", "method": {"name": "r²SCAN, with Bader's analysis of the density", "program": "our DFT code", "known_error": "In our tests on over 100 crystals, our DFT code's and VASP's mean charges of an element differed by 0.01 e in the median, and by about 0.3 e at most, in perchlorates, where our DFT code's match a calculation with all the electrons."}, "notes": ["A Bader charge is not an oxidation state: in a salt it's usually smaller, and in an alloy it also counts how the atoms share the space.", "Our own script averages the atoms' charges, and gives any maximum of the density on a bond between two like atoms of a non-metal or metalloid to those atoms.", "Electrons between the atoms, as in an electride, count as an atom's unless the density has a maximum there."], "caution": "The crystal's structure or ground state is in some doubt; see the notes after the results.", "structure": {"cell": {"a": 4.07, "c": 14.209}, "sites": [["Y", "4a", 0, 0, 0], ["Zn", "4a", 0, 0, 0.4173], ["Si", "4a", 0, 0, 0.583]], "relaxed_in": "r²SCAN", "starting_structure": "a calculated one from the Alexandria database"}, "values": {"mean_charges_e": {"Y": 1.68, "Zn": -0.6, "Si": -1.09}, "mean_basin_volumes_Å3": {"Y": 16.2, "Zn": 18.9, "Si": 23.7}}, "ground_state": {"method": "r²SCAN", "program": "our DFT code", "energy_above_hull_meV_per_atom": 14, "magnetic_order": "none"}, "notes_on_the_results": {"notes": ["The remaining notes are on the crystal's structure and ground state.", "The crystal lies 14 meV per atom above another structure of this formula, one built by analogy with a form of YZnGe, in space group P6_3/mmc."]}, "run_times": {"this_property": ["Our DFT code, r²SCAN single point with Bader charges (6 atoms, 800 k-points): 32 s on 4 vCPUs (Intel Xeon)."]}}